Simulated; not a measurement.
{"series": "The residual resistivity of aluminides with Ir on sites of the other element, about 3 for each 100 of all the crystal's sites", "what_changes": "the host", "about": "These values are gathered from the members' own records, and the series may have further members that aren't given here. A pair of members is compared in the methods that have both. The methods disagree on it if two put it in opposite orders, each by more than any stated margin, and it's otherwise too close to tell if one is within that margin. Signs are counted likewise. A percentage is null where the mean size is within the margin. Agreement between methods doesn't show that they're right.", "quantities": [{"quantity": "the residual resistivity, in µΩ·cm", "methods_and_checks": ["The Kubo–Greenwood formula on plane-wave DFT in VASP, with our own extrapolation from an added scattering rate η to none, in three random supercells of about 200 sites, with their atoms at rest after relaxations by a learned potential and then PBEsol. The cells' scatter leaves a value unsure by several per cent or more, in all the methods alike, so close members' order is unsure. We didn't calculate whether a crystal would hold so much disorder. We compared about 680 of our results with about 3 defects for each 100 sites, in PBEsol, with the dilute limit by another method and program, which they needn't match exactly. In hosts with ample carriers, about 530 defects with no spin gave a median of 0.99 times that limit, with four fifths between 0.78 and 1.22 times, and all between 0.3 and 2.5. Another 70 weak scatterers, whose limit is under 5 µΩ·cm, gave 0.8 to 2.3 times, and 34 that were run with spin 0.2 to 1.9. In semimetals and other hosts with few carriers, 46 gave 0.1 to 3.3 times. That leaves out the cases that we call unresolved and ten whose guests lay in another place, and no larger amount was compared. The functionals share these errors, so their spread is no bound on them. This method narrowly passed its lab check on crystals. r²SCAN (or PBEsol, for three with moments) was off by a factor of 1.32 on average, where our limit for passing is 1.35, against the measured residual resistivities of 21 crystals with 2 to 26% of vacancies or solutes. It gave 0.6 to 1.3 times the measured value, but 3.5 times for one nitride whose perfect crystal is unstable. It put in the right order all ten pairs that differ only in amount, and whose measured values differ by over 20%. None had interstitials or exchanged atoms, and none was of NiAl, TiN, Ru, Mo, Rh or Ir."], "members": [{"member": "CuAl2 (θ phase), with 2.9 for each 100 of all its sites, which is 9% of its Cu sites", "r²SCAN": 12.3, "PBEsol": 11.7, "LDA": 11.5}, {"member": "NiAl (CsCl type), with 2.8 for each 100 of all its sites, which is 6% of its Ni sites", "r²SCAN": 11.5, "PBEsol": 10.7, "LDA": 10.4}], "agreement": {"margin": 2.0, "all methods": {"on_each_member's_sign": {"agree": 2, "disagree": 0}, "on_each_pair's_order": {"agree": 0, "disagree": 0, "too_close_to_tell": 1}}, "PBEsol against r²SCAN": {"on_each_member's_sign": {"agree": 2, "disagree": 0}, "on_each_pair's_order": {"agree": 0, "disagree": 0, "too_close_to_tell": 1}, "mean_difference": -0.7, "mean_absolute_difference_as_percent_of_the_mean_size": 5.9, "mean_absolute_difference_in_changes_between_members_as_percent_of_their_mean_size": null}, "LDA against r²SCAN": {"on_each_member's_sign": {"agree": 2, "disagree": 0}, "on_each_pair's_order": {"agree": 0, "disagree": 0, "too_close_to_tell": 1}, "mean_difference": -0.95, "mean_absolute_difference_as_percent_of_the_mean_size": 8.0, "mean_absolute_difference_in_changes_between_members_as_percent_of_their_mean_size": null}}}]}